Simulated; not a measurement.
{"formula": "SrO2", "space_group": "I4/mmm", "property": "Seebeck coefficient against doping and temperature", "of": {"carriers": "holes"}, "method": {"name": "Boltzmann equation at a constant relaxation time, on r²SCAN's bands with spin–orbit coupling", "program": "The DFT code and BoltzTraP2 26.3.1", "known_error": "In our only tests with gaps over 1 eV in r²SCAN, on three oxides and TiCoSb, whose gaps reach 2.2 eV, it fell short of all 14 measured coefficients, typically by a third."}, "notes": ["BoltzTraP2 interpolated the bands from 267 k-points that symmetry leaves distinct, and misses further points near the edges by about 1 meV.", "Each mass is that of one parabolic band with as many holes and the same conductivity or Seebeck coefficient.", "The values without an axis are for grains of all orientations side by side.", "While one sign of carrier conducts, the coefficient depends on how the relaxation time changes with energy, and not on its length. The second set of values has scattering in proportion to the density of states, which in doped crystals missed measurements by more, nearly always falling short, and sometimes had the wrong sign.", "Doping only moves the Fermi level in the static crystal's bands, which is crude at 10²¹ per cm³. Phonon drag and polarons are left out, and whether the crystal can be so doped or so heated isn't calculated.", "The remaining notes are on the crystal's structure and ground state.", "A real form can lie above another if it is made at high pressure or temperature. DFT can also misrank two forms, as r²SCAN puts rutile above anatase, and hcp Co above bcc.", "The gap in r²SCAN is typically 20 to 30% too narrow, by our tests."], "caution": "Some of these results are doubtful; see the notes after them.", "structure": {"cell": {"a": 3.538, "c": 6.674}, "sites": [["Sr", "2a", 0, 0, 0], ["O", "4e", 0, 0, 0.3885]], "relaxed_in": "r²SCAN", "starting_structure": "a measured one from the Crystallography Open Database"}, "values": {"net_doping_per_cm3": [1e+18, 1e+19, 1e+20, 1e+21], "seebeck_coefficient_microvolt_per_K": {"300 K": [712, 514, 319, 142], "600 K": [813, 615, 417, 228], "900 K": [875, 677, 479, 286]}, "seebeck_coefficient_with_scattering_by_density_of_states_microvolt_per_K": {"300 K": [639, 441, 252, 101], "600 K": [745, 547, 350, 166], "900 K": [804, 606, 409, 218]}, "seebeck_coefficient_by_axis_microvolt_per_K": {"a": {"300 K": [720, 522, 326, 147], "600 K": [821, 623, 425, 235], "900 K": [885, 687, 489, 296]}, "c": {"300 K": [708, 510, 315, 139], "600 K": [808, 610, 413, 224], "900 K": [870, 671, 474, 280]}}, "conductivity_over_relaxation_time_1e18_per_ohm_m_s": {"300 K": [0.01, 0.1, 1.0, 10], "600 K": [0.0098, 0.098, 0.98, 9.7], "900 K": [0.0094, 0.094, 0.94, 9.3]}, "conductivity_over_relaxation_time_by_axis_1e18_per_ohm_m_s": {"a": {"300 K": [0.005, 0.05, 0.5, 5.2], "600 K": [0.0052, 0.052, 0.52, 5.3], "900 K": [0.0052, 0.052, 0.52, 5.2]}, "c": {"300 K": [0.02, 0.2, 2.0, 19], "600 K": [0.019, 0.19, 1.9, 19], "900 K": [0.018, 0.18, 1.8, 17]}}, "fermi_level_below_the_valence_band_top_eV": {"300 K": [-0.14, -0.08, -0.02, 0.06], "600 K": [-0.35, -0.23, -0.11, 0.03], "900 K": [-0.58, -0.4, -0.22, -0.03]}, "conductivity_mass_in_electron_masses": {"300 K": [2.8, 2.8, 2.8, 2.8], "600 K": [2.9, 2.9, 2.9, 2.9], "900 K": [3.0, 3.0, 3.0, 3.0]}, "seebeck_mass_in_electron_masses": {"300 K": [5.4, 5.4, 5.5, 5.7], "600 K": [5.9, 5.9, 6.0, 6.1], "900 K": [6.4, 6.4, 6.4, 6.5]}, "highest_power_factor_over_relaxation_time_1e10_W_per_m_K2_s": {"300 K": 20, "600 K": 50, "900 K": 76}, "doping_at_that_power_factor_per_cm3": {"300 K": 1e+21, "600 K": 1e+21, "900 K": 1e+21}, "seebeck_coefficient_at_that_power_factor_microvolt_per_K": {"300 K": 142, "600 K": 228, "900 K": 286}, "gap_of_these_bands_eV": 3.47}, "ground_state": {"method": "r²SCAN", "program": "dft", "energy_above_hull_meV_per_atom": 9, "magnetic_order": "none"}, "notes_on_the_results": {"notes": ["The bands have a gap of 3.47 eV, against a gap of 3.48 eV without spin–orbit coupling.", "Within 0.3 eV of their top, the valence bands have maxima at the zone-boundary point k = (0, 0, 1) (one valley) and at the zone-boundary point k = (0, 0, 1) (one valley, 0.03 eV lower). Here k is in the reciprocal axes of the conventional cell. Valleys with a barrier of under 15 meV between them count as one.", "The highest power factor is sought among the dopings of 10¹⁷ to 10²¹ per cm³ that give the coefficient the carriers' own sign, and leave the Fermi level within 0.5 eV of the gap. At 300, 600 and 900 K it is still rising at one of those limits.", "The remaining notes are on the crystal's structure and ground state.", "The crystal lies 9 meV per atom above another structure of this formula, one from OQMD in space group C2/c."]}, "run_times": {"this_property": ["r²SCAN+SOC single point with band energies, 3 runs (3 atoms, 200 k-points): from 6 s (bands at 89 k-points) to 15 s (bands at 175 k-points) on 4 vCPUs (AMD EPYC), summing to 27 s.", "BoltzTraP2, band interpolation and Boltzmann transport (3 atoms, 4 bands, 267 irreducible k-points): 9 s on 4 vCPUs (Intel Xeon).", "BoltzTraP2, band interpolation and search for valleys (3 atoms, 4 bands, 267 irreducible k-points): 6 s on 4 vCPUs (Intel Xeon).", "Together these used 2.8 vCPU-minutes."]}}